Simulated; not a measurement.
{"formula": "Nb3W2Mo2", "space_group": "P-1", "property": "optical response and colour of a metal", "method": {"name": "r²SCAN", "program": "dft", "known_error": "In our tests on 21 metals, its reflectance near 633 nm missed the measured one by 4 percentage points in the median, but by 19 to 28 in copper, TiN and AuAl₂, and in an earlier test by 38 in VN."}, "notes": ["The spectrum is that of independent particles, without local fields or spin–orbit coupling. The free electrons' damping isn't calculated, but taken as 0.1 eV. The transitions between bands are smeared by 0.1 eV, and their lifetimes, which would smooth peaks and dips, are left out.", "A reflectance is a flat surface's at normal incidence, and the colour is that of its mirror reflection in daylight. They and ε are means over polarisations. The film is free-standing and has that mean ε, and the sunlight is AM1.5G. The sphere is far smaller than the wavelength, and a value for a range is a mean over photon energy.", "The lowest plasmon is taken as the first energy at which ε₁ rises through zero with an ε₂ under 2, or under 5 if that zero is sharp. The strongest peak of energy loss can lie far higher. Over 8 eV ε₁ often grazes zero, so the plasmon can be many eV wide, and another zero could have counted. Its energy hasn't been tested against measurement."], "caution": "The crystal's structure or ground state is in some doubt; see the notes after the results.", "structure": {"cell": {"a": 2.79, "b": 6.985, "c": 6.985, "alpha": 118.09, "beta": 97.78, "gamma": 97.35}, "sites": [["Nb", "1a", 0, 0, 0], ["Nb", "2i", 0.4292, 0.5693, 0.7163], ["W", "2i", 0.1465, 0.8607, 0.5682], ["Mo", "2i", 0.2876, 0.7167, 0.1467]], "relaxed_in": "r²SCAN", "starting_structure": "a calculated one from the Alexandria database"}, "values": {"unscreened_plasma_energy_of_free_electrons_eV": 7.27, "least_unscreened_plasma_energy_over_polarisations_eV": 7.04, "polarisation_of_plasmon_and_onset": "none, as they are those of the mean ε", "lowest_plasmon_eV": 10.79, "interband_onset_eV": null, "reflectance_percent": {"450 nm": 59, "550 nm": 58, "633 nm": 61, "650 nm": 62}, "permittivity_at_633_nm": {"ε1": -4.7, "ε2": 25}, "interband_ε2": {"0.5 eV": 71, "0.75 eV": 43, "1 eV": 34, "1.25 eV": 32, "1.5 eV": 30, "2 eV": 24, "3 eV": 19, "5 eV": 23}, "plasmonic_quality_−ε1/ε2_at_633_nm": 0.19, "colour_CIELAB": {"L*": 81, "a*": 2, "b*": 0, "C*": 2}, "sunlight_absorbed_by_an_opaque_piece_percent": 32, "daylight_through_a_10_nm_film_percent": 18, "width_of_hyperbolic_range_eV": 0.0, "absorption_of_a_small_sphere_in_water_um2_per_um3": {"400 to 700 nm": 11, "700 to 1350 nm": 3.8}, "mean_interband_ε2_from_800_to_2500_nm": 39}, "ground_state": {"method": "r²SCAN", "program": "dft", "energy_above_hull_meV_per_atom": 40, "magnetic_order": "none"}, "notes_on_the_results": {"notes": ["The free electrons' plasma energy is 7.27 eV (7.6 at 3° from a, 7.2 at 10° from b and 7.0 nearly perpendicular to the ab plane). The mean ε₁ first rises through zero at 3.56 eV, but with an ε₂ of 17 that is too damped to count as a plasmon. The lowest zero that is sharp, or has little loss, is the plasmon at 10.79 eV.", "Up to 8 eV, the mean ε₂ of the transitions between bands has a local peak of 23 at 5.0 eV. It is already over 1 at 0.3 eV, the lowest energy that is looked at, so no onset is given. A clear window, in which it stays under 1 just above the plasmon, is looked for only where the plasmon lies under 5 eV.", "The absorption of a small sphere of it in water has no strong, clear peak between 0.5 and 5 eV, but rises to 23 μm² per μm³ by 5 eV. The sphere's plasmon needs ε₁ near −3.5 and a small ε₂.", "From 3.41 eV to 3.78 eV, ε₁ is negative for one polarisation and positive for another, and that is the widest of several such stretches. But to count as hyperbolic it has to be larger in size than ε₂ in both, and no such range is 0.05 eV wide. Within that stretch it comes nearest at 3.52 eV, where ε is −1.1 + 17i at 17° from a and 1.1 + 16i at 25° from c.", "The remaining notes are on the crystal's structure and ground state.", "Another structure of this formula, one from Alexandria in space group R-3m, lies 25 meV per atom below the crystal."]}, "run_times": {"this_property": ["r²SCAN single point with independent-particle optics (7 atoms, 576 k-points, 288-point k-mesh for the optics, 121 bands, k·p interpolation between the k-points): 2.0 min on 16 vCPUs (Intel Xeon)."]}}